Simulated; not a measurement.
{"title": "First ligand exchange, on amorphous SiO₂ with 4.1 OH per nm²: SiMe₂Cl₂ binds at O–H and loses Cl as HCl", "sort": "first ligand exchange", "process": "Steps of this sort occur in a precursor's half-cycle of atomic layer deposition. These molecules and this surface are one of many combinations that were calculated for comparison, and need not be a working process.", "equation": "O–H* + SiMe₂Cl₂ → O–SiMe₂Cl* + HCl", "notation": "A star marks what is bound to the surface. Me is methyl.", "surface": "amorphous SiO₂ with 4.1 OH per nm²", "molecules": ["SiMe₂Cl₂, dichlorodimethylsilane", "HCl, hydrogen chloride"], "series": [{"series": "on several surfaces: SiMe₂Cl₂ binds at X–H and loses Cl as HCl", "what_changes": "the surface", "here": "amorphous SiO₂ with 4.1 OH per nm²"}, {"series": "on amorphous SiO₂ with 4.1 OH per nm²: SiMe₂L₂ binds at O–H and loses L as HL", "what_changes": "the ligand L", "here": "Cl"}, {"series": "on amorphous SiO₂ with 4.1 OH per nm²: a precursor of Si binds at O–H and loses Cl as HCl", "what_changes": "the rest of the precursor", "here": "SiMe₂Cl₂"}, {"series": "on amorphous SiO₂ with 4.1 OH per nm²: SiMe₂Cl₂ binds at O–H and loses L as HL", "what_changes": "which ligand L reacts", "here": "Cl"}, {"series": "on amorphous SiO₂ with 4.1 OH per nm²: SiMe₂Cl₂ loses one Cl after another, the first as it arrives from the gas", "what_changes": "the number of ligands already lost", "here": 0}], "method": {"slab": "The slab was cut from a glass that the learned potential PET-MAD-S 1.6 quenched from the melt, and that r²SCAN+rVV10 relaxed to zero stress. Its lower part is held, and the cut bonds there are capped with H or OH. That potential chose which silanols to condense, and annealed the top, and r²SCAN+rVV10 then chose among several forms. This is one patch of 1.5 nm² of one glass, whose sites differ from each other and from other patches'. It has strained small rings, and hollows about 5 Å deep. For this record DFT relaxed all but the 34 held atoms of the slab's 101 (Si₂₉H₁₂O₆₀), in a periodic cell of 12.05 by 12.04 Å at 91° (1.45 nm²) that is 27.5 Å high. Any DFT that went into making the slab beforehand, as for its lattice constants, was done in our DFT code, another plane-wave PAW code.", "dft": "Plane-wave PAW DFT in VASP 6.6.1, with a cutoff of 500 eV, the Γ point alone, Gaussian smearing of 0.01 eV and a dipole correction. Each gas is one molecule in a box, at the same cutoff. The PAW datasets are VASP's C_GW_new, Cl_h, H_GW, O_GW_new and Si, whose projectors are applied in real space on slabs. Structures were converged on r²SCAN+rVV10's own forces, to 0.03 eV/Å unless a doubt says otherwise, by our optimiser, in which a learned potential only chooses the next point. Each energy is then a single point from a fresh start, with its total moment held at a whole number. Where a closed shell on a slab had orbitals that polarise easily, or a narrow gap, a start with opposed moments was tried too, and a triplet if that won, if the gap was narrow or, in r²SCAN+rVV10, if one atom had filled and empty levels close together. A molecule with a small gap was tried at other total moments. Other methods began from r²SCAN+rVV10's moments, and on a slab kept an open shell's total. The lowest state is given, and that search can miss a lower one. The values in HSE06-D3(BJ), rev-vdW-DF2 and RPBE are such single points on r²SCAN+rVV10's structures, and not those methods' own minima or saddles. RPBE has no dispersion term, so can put a state that dispersion binds, as it does a large adsorbed molecule, far too high. Short launches in RPBE start each run, seed its spins, and print the charges of r²SCAN+rVV10's orbitals, which they then hold still. Their energies and forces, of which VASP can warn, aren't used.", "search": "Paths were searched with the potential PET-MAD (PET-MAD-S 1.6, learned from r²SCAN without spin), with D3(BJ) added. From 14 choices of reacting atoms it relaxed 224 poses with the bonds half made, tried to climb from 37 of them to saddles, and drove the bonds from 20 other starts, and found 17 paths, repeats included. The choices were of these sorts: at an OH bonded to one Si, with that group's own hydrogen; at an OH bonded to one Si, whose proton is passed on by an OH bonded to one Si. A second learned potential made 192 further searches for saddles and relaxed 200 poses of the adsorbed gas. The path that is given began as the second potential's proposal. 10 of the lowest paths were then tried in DFT. The record gives one that runs downhill from the gas if there is one, and otherwise the lowest, preferring those without side reactions. Each saddle has a negative curvature in DFT, and was followed down on both sides. A lower path, or another reaction altogether, may exist. Any barrier between the gas and the path's start wasn't searched for in DFT.", "clusters": "A value “on a cluster” is the slab's in HSE06-D3(BJ), plus the named method's less HSE06-D3(BJ)'s on C2H14Cl2O2Si3, which is cut from each structure around the reacting atoms, with H on its 6 cut bonds. A gas is its own cluster. Those runs are PySCF's, all-electron and scalar-relativistic (X2C), with density fitting and no counterpoise correction. The functionals are in x2c-TZVPPall with added diffuse functions, and the VV10 and rVV10 terms are evaluated on densities that were converged without them. CCSD(T) is on restricted Hartree–Fock orbitals in x2c-TZVPPall, with a frozen core, and without the empty natural orbitals that MP2 and HSE06 hardly fill. MP2 adds those orbitals and the step to x2c-QZVPPall with diffuse functions, without extrapolating. Whatever the cluster leaves out, such as most of a molecule's binding by dispersion, stays the hybrid's. As a test of the cut, the change from r²SCAN+rVV10 to HSE06-D3(BJ) in the barrier differs by 0.09 eV between cluster and slab, or 7% of that value. In six other cases, ωB97M-V's values on a cluster lay a mean 0.07 eV (6%) from its values on the whole slab in our DFT code, mostly binding more, and 0.19 eV (25%) for one adsorption.", "zero_point_terms": "They are harmonic, from the vibrations of 17 atoms at and around the reacting bonds, with all the others held. Each is for r²SCAN+rVV10's own states, and needn't suit a method whose value is between others. DFT's are from central differences of 0.03 Å, which soften the turning of an X–H, so that a free H₂'s or HF's reads up to about 200i cm⁻¹. "}, "known_errors": ["This sort of step missed our check against measurements. Against 4 measured apparent activation energies, of silanes with silica's OH and of water with Al–CH₃, with zero-point terms added, r²SCAN+rVV10 was off by 0.27 eV on average (31% of their mean size), and too low in 2. On the same structures the error was 0.26 eV (30%) in HSE06-D3(BJ), 0.28 eV (33%) in rev-vdW-DF2, 0.48 eV (56%) in RPBE. Of 5 differences over 0.3 eV between those cases, r²SCAN+rVV10 had the right sign in 3, and was off by 0.45 eV (55%) on average. One reference was measured in supercritical CO₂, and one is our slope through two measured rates. No barrier of a metal precursor, or on a nitride, was checked. As a rough test of energies, one molecule's ligand exchanges in r²SCAN+rVV10 released this share of a whole cycle's measured heat, which includes the film's condensation: 72% for Al₂O₃. These checks, and any counts of repeated searches, are from calculations in our DFT code, another code. On our DFT code's structures for 81 cases, VASP's barriers and energies differed from that code's by a mean 0.016 eV in r²SCAN+rVV10 (1.4% of their mean size), by 0.009 eV or less in HSE06-D3(BJ) and RPBE (under 1%), and by 0.031 eV in rev-vdW-DF2 (3%). In the 38 quickest of 64 cases that were repeated whole, r²SCAN+rVV10's values differed by a median 0.013 eV (1%). But three of those searches ended with another path or site, and had values up to fourfold, or 1.5 eV, apart.", "In 97 random steps of this kind, searched with one potential, a second search with twice the tries found a path more than 0.1 eV lower, or one with no barrier, in 16, where barriers averaged 0.9 eV. Three slower ones hadn't ended, and neither search can find a mechanism that wasn't among its routes.", "In our DFT code, a finer k-mesh moved barriers and reaction energies by under 0.01 eV on average (under 1%), and by 0.17 eV at most.", "Energies are electronic ones, extrapolated to no smearing, with no zero-point, thermal or entropy terms and no spin–orbit coupling. They hold for this slab and coverage, and the slab's size wasn't varied for this case."], "reacting_bonds": {"site_and_mechanism": "at an OH bonded to one Si, whose proton is passed on by an OH bonded to one Si", "bonds_to_form": ["H97–Cl111", "Si102–O98", "H99–O96"], "bonds_to_break": ["O96–H97", "Si102–Cl111", "O98–H99"]}, "outcome": "One saddle was found on the path.", "values": [{"quantity": "barrier"}, {"quantity": "saddle's energy from the gas"}, {"quantity": "reverse barrier"}, {"quantity": "largest rise", "definition": "Each method's own largest rise from one state to a later one, between the reactants and the products, among the states that it calculated. In r²SCAN+rVV10 it's from the adsorbed complex to the saddle.", "eV": {"CCSD(T) on a cluster": 1.48, "HSE06-D3(BJ)": 1.46, "RPBE": 1.38, "ωB97M-V on a cluster": 1.4}, "zero_point_term_to_add_eV": {"r²SCAN+rVV10": -0.01}}, {"quantity": "adsorption energy", "definition": "The energy of the adsorbed complex less that of the reactants apart. It's negative where the gas binds, before it reacts. Places near the reacting sites were searched, and DFT also began from the lowest pose of a separate search over the whole face.", "eV": {"r²SCAN+rVV10": -0.79, "CCSD(T) on a cluster": -0.89, "HSE06-D3(BJ)": -0.94, "rev-vdW-DF2": -0.79, "RPBE": 0.11, "ωB97M-V on a cluster": -0.91}, "agreement": "The slab's 3 methods with dispersion agree on the sign, and span 0.15 eV, or 19% of r²SCAN+rVV10's value. RPBE, without dispersion, has the opposite sign to r²SCAN+rVV10.", "zero_point_term_to_add_eV": {"r²SCAN+rVV10": 0.01}}, {"quantity": "reaction energy", "definition": "The energy of the products apart less that of the reactants apart. It's negative where the step releases energy. The surface after was relaxed from this path's end, and may not be in its lowest form.", "eV": {"r²SCAN+rVV10": -0.33, "CCSD(T) on a cluster": -0.47, "HSE06-D3(BJ)": -0.38, "rev-vdW-DF2": -0.31, "RPBE": 0.08, "ωB97M-V on a cluster": -0.44}, "agreement": "The slab's 3 methods with dispersion agree on the sign, and span 0.07 eV, or 21% of r²SCAN+rVV10's value. RPBE, without dispersion, has the opposite sign to r²SCAN+rVV10.", "zero_point_term_to_add_eV": {"r²SCAN+rVV10": -0.13}}, {"quantity": "reaction energy to the lowest product found", "definition": "The same equation's energy, to the lowest product of a separate search over sites and conformers, which a learned potential proposed and DFT relaxed. No path to that product was calculated. This case's series take this value. Its route or site, before it relaxed: at an OH bonded to one Si, with that group's own hydrogen. In it O92 is bonded to Si71 and Si102; Si102 is bonded to O92, C103, C107 and Cl112.", "eV": {"r²SCAN+rVV10": -0.6, "HSE06-D3(BJ)": -0.67, "rev-vdW-DF2": -0.57, "RPBE": -0.03}, "agreement": "The slab's 3 methods with dispersion agree on the sign, and span 0.10 eV, or 17% of r²SCAN+rVV10's value."}, {"quantity": "reaction energy before anything leaves", "definition": "The energy of the path's end less that of the reactants apart.", "eV": {"r²SCAN+rVV10": -0.68, "CCSD(T) on a cluster": -0.72, "HSE06-D3(BJ)": -0.7, "rev-vdW-DF2": -0.6, "RPBE": 0.09, "ωB97M-V on a cluster": -0.7}, "agreement": "The slab's 3 methods with dispersion agree on the sign, and span 0.10 eV, or 15% of r²SCAN+rVV10's value. RPBE, without dispersion, has the opposite sign to r²SCAN+rVV10.", "zero_point_term_to_add_eV": {"r²SCAN+rVV10": -0.07}}, {"quantity": "desorption energy of what leaves", "definition": "The energy of the products apart less that of the path's end. It includes the surface's relaxation afterwards, and no barrier to it was searched for.", "eV": {"r²SCAN+rVV10": 0.35, "CCSD(T) on a cluster": 0.25, "HSE06-D3(BJ)": 0.32, "rev-vdW-DF2": 0.3, "RPBE": -0.01, "ωB97M-V on a cluster": 0.26}, "agreement": "The slab's 3 methods with dispersion agree on the sign, and span 0.05 eV, or 14% of r²SCAN+rVV10's value.", "zero_point_term_to_add_eV": {"r²SCAN+rVV10": -0.06}}], "notes": ["HSE06-D3(BJ)'s exact exchange is on VASP's coarser grid (PRECFOCK = Fast). "], "states": {"about": "All of these are r²SCAN+rVV10's, unless a key names another method. An atom's number is its place in the cell, and a bonded neighbour is any atom within about 1.3 times the sum of the covalent radii, which at a saddle can be a mere contact. Energies count from the surface before the step, with any arriving gas far away. An imaginary wavenumber is from DFT's curvature along a direction that the optimiser's model gave, so its size is roughly a lower limit. Stiff vibrations are the harmonic ones above 1300 cm⁻¹, of the atoms around the reacting bonds alone. A slab's gap and edges are those of the whole thin slab at its k-points, surface states and underside included, so they aren't the material's own. Where a molecule has no bound empty level, its LUMO is a state of its box. The dipole is the whole cell's, and is positive where its positive end is on top. Bader's charges are from VASP's smooth valence density, in basins that critic2 found, and in tests lay up to 0.23 e from those of our DFT code (about 6% of Si's, and 10% of H's). ", "in_order": [{"state": "the surface before the step", "is": "a minimum", "lengths_Å": {"H99–O96": 1.68, "O96–H97": 0.97, "O98–H99": 0.98}, "stiff_vibrations_per_cm": [3447, 3608], "bonded_neighbours_Å": {"O96": "H97 0.97, Si72 1.63", "H97": "O96 0.97", "O98": "H99 0.98, Si74 1.59", "H99": "O98 0.98"}, "bader_charges_e": {"O96": -1.48, "H97": 0.69, "O98": -1.51, "H99": 0.71}, "gap_eV": {"r²SCAN+rVV10": 6.2, "HSE06-D3(BJ)": 7.32}, "band_edges_from_the_vacuum_eV": {"r²SCAN+rVV10": {"highest_filled": -8.14, "lowest_empty": -1.94}, "HSE06-D3(BJ)": {"highest_filled": -9.09, "lowest_empty": -1.78}}, "dipole_e_Å": -0.5}, {"state": "the arriving gas", "is": "a molecule of SiC₂H₆Cl₂", "lengths_Å": {"Si102–Cl111": 2.06}, "bonded_neighbours_Å": {"Si102": "C103 1.85, C107 1.85, Cl112 2.06, Cl111 2.06", "Cl111": "Si102 2.06"}, "bader_charges_e": {"Si102": 2.84, "Cl111": -0.77}, "homo_lumo_gap_eV": {"r²SCAN+rVV10": 7.32, "HSE06-D3(BJ)": 7.61}}, {"state": "the adsorbed complex", "is": "a minimum off the path, the lowest that was found with the gas whole, which may lie at another site", "energy_eV": -0.79, "lengths_Å": {"Si102–Cl111": 2.07, "Cl112–H101": 2.38, "Cl111–H93": 2.75}, "bonded_neighbours_Å": {"H93": "O92 0.96", "H101": "O100 0.97", "Si102": "C107 1.84, C103 1.84, Cl111 2.07, Cl112 2.09", "Cl111": "Si102 2.07", "Cl112": "Si102 2.09"}, "bader_charges_e": {"H93": 0.68, "H101": 0.68, "Si102": 2.8, "Cl111": -0.76, "Cl112": -0.76, "sum over the atoms from the gas": 0.04}, "gap_eV": {"r²SCAN+rVV10": 6.02, "HSE06-D3(BJ)": 6.85}, "dipole_e_Å": -0.46}, {"state": "the path's start", "is": "a minimum", "energy_eV": -0.46, "lengths_Å": {"H97–Cl111": 3.05, "Si102–O98": 3.57, "H99–O96": 1.66, "O96–H97": 0.97, "Si102–Cl111": 2.09, "O98–H99": 0.98}}, {"state": "the saddle", "is": "a saddle", "lengths_Å": {"H97–Cl111": 2.46, "Si102–O98": 2.05, "H99–O96": 1.52, "O96–H97": 0.98, "Si102–Cl111": 2.32, "O98–H99": 1.02}, "angles_deg": {"O96–H97–Cl111": 125, "Si102–Cl111–H97": 98, "Cl111–Si102–O98": 79, "H99–O98–Si102": 108, "H97–O96–H99": 100, "O98–H99–O96": 171}, "bonded_neighbours_Å": {"O96": "H97 0.98, Si72 1.64", "H97": "O96 0.98", "O98": "H99 1.02, Si74 1.65, Si102 2.05", "H99": "O98 1.02", "Si102": "C103 1.85, C107 1.87, O98 2.05, Cl112 2.13, Cl111 2.32", "Cl111": "Si102 2.32"}, "bader_charges_e": {"O96": -1.5, "H97": 0.71, "O98": -1.55, "H99": 0.71, "Si102": 2.78, "Cl111": -0.75}, "gap_eV": {"r²SCAN+rVV10": 5.05, "HSE06-D3(BJ)": 5.87}, "dipole_e_Å": -0.62}, {"state": "the path's end", "is": "a minimum", "energy_eV": -0.68, "lengths_Å": {"H97–Cl111": 1.34, "Si102–O98": 1.67, "H99–O96": 0.98, "O96–H97": 1.65, "Si102–Cl111": 4.06, "O98–H99": 1.7}, "bonded_neighbours_Å": {"O96": "H99 0.98, Si72 1.63", "H97": "Cl111 1.34", "O98": "Si74 1.62, Si102 1.67", "H99": "O96 0.98", "Si102": "O98 1.67, C103 1.84, C107 1.84, Cl112 2.06", "Cl111": "H97 1.34"}, "bader_charges_e": {"O96": -1.48, "H97": 0.43, "O98": -1.62, "H99": 0.69, "Si102": 2.92, "Cl111": -0.45}, "gap_eV": {"r²SCAN+rVV10": 5.98, "HSE06-D3(BJ)": 6.82}, "dipole_e_Å": -0.24}, {"state": "the surface after the step", "is": "a minimum", "lengths_Å": {"Si102–O98": 1.67, "H99–O96": 0.97, "O98–H99": 1.73}, "bonded_neighbours_Å": {"O96": "H99 0.97, Si72 1.62", "O98": "Si74 1.62, Si102 1.67", "H99": "O96 0.97", "Si102": "O98 1.67, C103 1.84, C107 1.84, Cl112 2.06"}, "bader_charges_e": {"O96": -1.51, "O98": -1.62, "H99": 0.69, "Si102": 2.91}, "gap_eV": {"r²SCAN+rVV10": 6.0, "HSE06-D3(BJ)": 6.84}, "band_edges_from_the_vacuum_eV": {"r²SCAN+rVV10": {"highest_filled": -7.56, "lowest_empty": -1.55}, "HSE06-D3(BJ)": {"highest_filled": -8.2, "lowest_empty": -1.37}}, "dipole_e_Å": -0.21}, {"state": "the leaving gas", "is": "a molecule of HCl", "stiff_vibrations_per_cm": [2973], "bonded_neighbours_Å": {"H97": "Cl111 1.28", "Cl111": "H97 1.28"}, "bader_charges_e": {"H97": 0.29, "Cl111": -0.29}, "homo_lumo_gap_eV": {"r²SCAN+rVV10": 7.8, "HSE06-D3(BJ)": 8.31}}]}, "structures": {"about": "Positions in Å of the reacting groups and the atoms that hold them, with the vacuum along +z. The slab is periodic in its plane, so two bonded atoms may be printed a cell apart. The minima and saddles are r²SCAN+rVV10's.", "the path's start": "Si72 8.24 6.46 14.73; Si74 7.36 1.87 14.86; O96 8.34 5.11 15.64; H97 9.24 4.93 15.96; O98 7.23 2.80 16.16; H99 7.52 3.73 16.03; Si102 8.79 1.66 19.16; C103 7.25 2.62 19.49; H104 6.59 2.04 20.14; H105 7.50 3.56 20.00; H106 6.74 2.84 18.56; C107 9.73 1.14 20.66; H108 10.63 0.59 20.39; H109 9.11 0.48 21.28; H110 10.01 2.01 21.26; Cl111 10.08 2.87 18.05; Cl112 8.38 -0.01 18.04", "the saddle": "Si72 8.24 6.42 14.71; Si74 7.40 1.81 14.82; O96 8.37 5.03 15.56; H97 9.25 4.86 15.97; O98 7.32 2.80 16.14; H99 7.66 3.74 15.92; Si102 7.61 2.47 18.14; C103 7.06 4.15 18.69; H104 6.36 4.03 19.52; H105 7.91 4.75 19.04; H106 6.55 4.71 17.90; C107 8.36 1.39 19.48; H108 8.76 0.47 19.04; H109 7.58 1.11 20.19; H110 9.17 1.91 19.98; Cl111 9.77 2.97 17.45; Cl112 5.85 1.30 17.93", "the path's end": "Si72 8.27 6.33 14.74; Si74 7.31 1.84 14.82; O96 8.37 4.93 15.56; H97 9.29 4.19 16.71; O98 7.01 2.79 16.09; H99 7.61 4.31 15.63; Si102 5.93 2.79 17.36; C103 6.17 4.39 18.25; H104 5.43 4.50 19.04; H105 7.17 4.43 18.69; H106 6.06 5.24 17.57; C107 6.19 1.27 18.36; H108 6.01 0.38 17.77; H109 5.52 1.25 19.22; H110 7.22 1.25 18.73; Cl111 9.91 3.52 17.69; Cl112 4.04 2.76 16.54"}, "run_times": ["search for the step's paths with the learned potential PET-MAD and D3(BJ) (112 atoms): 7,561 s on 16 vCPUs (AMD EPYC).", "first guesses at the step's saddles with the learned potential PET-MAD and D3(BJ) (112 atoms): 709 s on 16 vCPUs (AMD EPYC).", "searches for saddles and their ends with a learned potential, and not DFT, 3 runs (112 atoms): 63 to 282 s each on one shared H100.", "relaxations with a learned potential, and not DFT, 2 runs (110 to 112 atoms): 40 s each on one shared H100.", "checks of the proposed structures with the learned potential PET-MAD and D3(BJ), 2 runs (112 atoms): 56 to 302 s each on 8 vCPUs (AMD EPYC).", "search for the lowest product with the learned potential PET-MAD and D3(BJ) (112 atoms): 713 s on 16 vCPUs (AMD EPYC).", "single points of a molecule or a capped cluster in HSE06-D3(BJ), ωB97M-V, r²SCAN+rVV10, in a triple-zeta basis, in PySCF, 7 runs (2 to 23 atoms): 8 to 300 s each on 8 vCPUs (AMD EPYC, Intel Xeon).", "CCSD(T) of a molecule or a capped cluster in a triple-zeta basis, with MP2 in a quadruple-zeta one, in PySCF, 3 runs (2 to 12 atoms): 9 to 78 s each on 8 vCPUs (AMD EPYC).", "CCSD(T) of a molecule or a capped cluster in a triple-zeta basis, with MP2 in a quadruple-zeta one, in PySCF, 4 runs (21 to 23 atoms): 542 to 1,436 s each on 16 vCPUs (AMD EPYC)."]}